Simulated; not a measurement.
{"step": "Al(C2H5)3F* → Al(C2H5)2F* + C2H5*", "face": "RuAl(110)", "about": "Part of a network of reactions for the thermal atomic layer deposition of RuAl on itself. The slab was cut from the crystal at rev-vdW-DF2's lattice (a = 2.993 Å), and is 6.3 Å thick, with its lowest 50% of atoms held and Al and Ru outermost. In rev-vdW-DF2 its surface energy is 42% above that of the lowest face that was tried, (100), at chemical potentials midway between those of the film's equilibria with its two neighbouring solids. In rev-vdW-DF2's tests of this slab with Cl, CO and an adatom, a finer k-mesh than the energies' moved an energy of adsorption by up to 0.007 eV (0.4%), a wider cell (where the site was the same) by 0.01 eV (0.6%), and more held layers by 0.05 eV (2.7%), where the percentages are of those energies' mean size. The clean slab has no moment in rev-vdW-DF2, but r²SCAN+rVV10 has a magnetic state that is 1 meV an atom lower, which isn't used.", "method": "Plane-wave PAW DFT in our DFT code. rev-vdW-DF2 made the structures and vibrations, from starts that learned potentials proposed, and r²SCAN+rVV10, optB88-vdW and RPBE are single points on those structures. optB88-vdW is close kin to rev-vdW-DF2, so their agreement shows little, and RPBE has no dispersion, so it binds large fragments too weakly. A star marks what is adsorbed. Each fragment is alone in its cell on a clean face, where a film that grows is crowded and rough. Energies are electronic, with no zero-point energy unless they say so. The slab is Al32Ru32, with its lowest 32 atoms held, in a cell of 1.01 nm² by 25 Å, with a dipole correction. Its k-mesh is 2×2 shifted for structures and 3×3 for energies, which are extrapolated from a Gaussian smearing of 0.2 eV. Each energy had a search for lower electronic states. rev-vdW-DF2's also tested for a magnet, and the other methods have spin only where it found one. Wavenumbers are with the slab held still, so by the reduced mass the stretch of a bond to one of its atoms is too low, by up to about half where that atom is much the lighter. Reactants and products are each at their lowest found, and apart, from runs that aren't among those timed here. Atoms count as bonded within 1.22 times the sum of their covalent radii plus 0.1 Å, and hollows of different stacking aren't told apart.", "search": "The learned potential PET-MAD began 18 scans and 40 guesses with the bonds half made, and refined the lowest, which it also tried at 24 other places. Another learned potential climbed from 32 copies of the lowest tops. DFT tried 4 of the lowest paths, and a lower one may exist. Moves between sites and conformers are taken to be faster than the step. One calculator jumped between all these structures, which is the likely cause of any warning on its trajectory's energy.", "known_errors": ["Against 15 barriers of small molecules on Ru, Rh, Ir and NiAl, derived from measurements (three are those of functionals that match molecular beams, one of them RPBE), the mean absolute error was 0.41 eV (46% of the mean size) in rev-vdW-DF2, 0.50 (55%) in r²SCAN+rVV10, 0.35 (39%) in optB88-vdW and 0.16 (18%) in RPBE. On average rev-vdW-DF2 put the 7 from the gas 0.56 eV (77%) too low, the 5 splittings on the surface 0.29 eV (31%) too low and the 3 recombinations 0.28 eV (22%) too high. In rev-vdW-DF2, 29 differences between them of over 0.2 eV (0.87 on average) were 58% off, and 86% had the right sign. So rev-vdW-DF2 missed our pass mark (0.2 eV and 25%, with differences under 50% off and 85% right in sign). RPBE met it. Trends between faces are barely tested. No measured case had a halogen, a precursor or a large ligand, or was on Mo or a silicide.", "In all 26 whole reactions that were checked against tabulated enthalpies (of metal halides, carbonyls and RuO₄), all four methods put the way from the gaseous precursor to the film too far uphill, by a mean 1.6 to 1.9 eV a molecule (47% to 57% of the mean size). Their spread doesn't show this error, and how it's shared among the steps is unknown.", "A random 162 steps were searched again on PET-MAD alone, about three times as hard and from another seed. In rev-vdW-DF2 its top was over 0.1 eV lower (about 14% of a typical barrier) in 24, and that much higher in 11. Only 10 of the lower ones were converged saddles that lead to the products, and those were at most 0.5 eV lower.", "As a test of the program alone, VASP made r²SCAN+rVV10 single points on the same structures for 1099 steps of smaller fragments without spin. Its barriers differed from our DFT code's by a mean 0.004 eV (0.6% of their mean size), and by at most 0.03."], "outcome": "The top is a saddle that was converged on DFT's forces, with a negative curvature along its mode. DFT relaxations from its two sides gave the structures before and after it. Those could stop at 0.05 eV/Å, so either may be a shelf and no true minimum.", "top_above_the_reactants_eV": {"rev-vdW-DF2": 0.04, "r²SCAN+rVV10": 0.03, "optB88-vdW": 0.04, "RPBE": 0.02, "range": "0.02 eV, of values near zero (0.01 eV without RPBE)"}, "reaction_energy_eV": {"rev-vdW-DF2": -0.63, "r²SCAN+rVV10": -0.66, "optB88-vdW": -0.56, "RPBE": -0.77, "range": "0.21 eV, 32% of their mean size (0.10 eV without RPBE)", "signs": "agree"}, "rates": {"about": "By transition-state theory, at kT/h over the highest in free energy of the top and the two sides, with no tunnelling, diffusion or count of equivalent paths. Where two fragments meet, a constant is per site, and is to be multiplied by both coverages. The adsorbate's atoms vibrate harmonically on a rigid slab, with imaginary modes and those under 50 cm⁻¹ raised to that, which understates the entropy of what is loosely bound.", "°C": [200, 300, 400], "forward": {"rev-vdW-DF2_zero_point_change_to_the_top_eV": -0.02, "rev-vdW-DF2_prefactor_over_the_top_at_300_°C_per_s": "5.1e+12", "log10_rate_constant_per_s": {"rev-vdW-DF2": [12.5, 12.6, 12.6], "r²SCAN+rVV10": [12.5, 12.6, 12.6], "optB88-vdW": [12.5, 12.5, 12.6], "RPBE": [12.7, 12.7, 12.7], "range": [0.2, 0.2, 0.1], "range_without_RPBE": [0.0, 0.1, 0.0]}}, "backward": {"rev-vdW-DF2_zero_point_change_to_the_top_eV": 0.0, "rev-vdW-DF2_prefactor_over_the_top_at_300_°C_per_s": "3.4e+12", "log10_rate_constant_per_s": {"rev-vdW-DF2": [5.4, 6.7, 7.5], "r²SCAN+rVV10": [5.1, 6.4, 7.4], "optB88-vdW": [6.1, 7.3, 8.1], "RPBE": [4.1, 5.6, 6.7], "range": [2.0, 1.7, 1.4], "range_without_RPBE": [1.0, 0.9, 0.7]}}}, "in_rev-vdW-DF2": {"apart": {"Al(C2H5)3F*": "Al to 1 Al and 2 Ru; C to 1 Ru (×2); H to 1 Ru (×2)", "Al(C2H5)2F*": "Al to 2 Al and 2 Ru; C to 1 Ru; H to 1 Ru; F to 1 Al", "C2H5*": "C to 1 Al and 2 Ru; H to 1 Ru (×2); C to 1 Ru"}, "along_the_path": {"before": {"eV_against_the_top_on_the_structures_mesh": -0.02, "parting_Al1–C9_Å": 2.48, "bonded": "Al to 1 Al and 2 Ru; C to 1 Ru (×2); H to 1 Ru (×2)"}, "top": {"eV_against_the_top_on_the_structures_mesh": 0.0, "parting_Al1–C9_Å": 2.76, "bonded": "Al to 1 Al and 2 Ru; C to 1 Ru (×3); H to 1 Ru (×2)"}, "after": {"eV_against_the_top_on_the_structures_mesh": -0.54, "parting_Al1–C9_Å": 3.5, "bonded": "Al to 1 Al and 2 Ru; C to 1 Ru (×2); H to 1 Ru (×3); C to 1 Al and 2 Ru"}}, "at_the_top": {"bonds_to_the_slab_Å": {"Al1–Ru(s)": [2.54, 2.69], "Al1–Al(s)": [2.86], "C2–Ru(s)": [2.27], "H6–Ru(s)": [1.93], "C9–Ru(s)": [2.23], "C12–Ru(s)": [2.48], "H13–Ru(s)": [1.86]}, "own_bonds_Å": {"Al1–C2": 2.36, "Al1–H3": 2.01, "C2–C5": 1.52, "C5–H6": 1.15, "C9–C12": 1.52, "C12–H13": 1.17, "Al1–C16": 2.03, "C16–C19": 1.53, "Al1–F23": 1.71}, "bader_charge_e": -0.06, "bader_charges_e": {"Al1": 2.14, "C2": -0.3, "C5": 0.0, "C9": -0.22, "C12": -0.05, "C16": -0.62, "C19": 0.03, "F23": -0.89}, "work_function_eV": {"clean": 4.91, "with_it": 4.55}, "d_band_centre_of_the_bonded_atoms_when_clean_eV": -0.83, "largest_move_of_a_slab_atom_Å": 0.26, "wavenumbers_cm-1": "70i 53 70 85 94 111 126 138 152 160 172 213 218 232 237 250 256 291 306 350 393 443 506 538 574 582 703 877 881 894 918 924 963 990 994 1002 1116 1130 1178 1198 1208 1289 1291 1295 1333 1341 1375 1381 1385 1388 1394 1428 1498 1578 2231 2462 2528 2787 2880 2884 2903 2909 2922 2940 2956 2984 2995 3003 3018", "structure_Å": "Al1 0.00 0.00 2.23; C2 -0.87 -2.20 2.33; H3 -0.96 -1.49 3.19; H4 0.05 -2.76 2.57; C5 -2.08 -3.10 2.55; H6 -2.14 -4.00 1.86; H7 -2.01 -3.62 3.52; H8 -3.03 -2.56 2.53; C9 1.86 2.04 2.16; H10 0.91 2.07 2.73; H11 2.46 1.19 2.54; C12 2.56 3.34 2.50; H13 3.43 3.71 1.82; H14 1.87 4.18 2.67; H15 3.17 3.22 3.42; C16 -1.39 1.05 3.27; H17 -2.33 0.50 3.15; H18 -1.08 0.90 4.32; C19 -1.67 2.54 3.08; H20 -1.95 2.77 2.00; H21 -0.80 3.18 3.31; H22 -2.52 2.91 3.67; F23 1.24 -0.55 3.27; Al(s) -1.36 1.04 -0.05; Ru(s) 1.24 1.21 0.18; Ru(s) -0.60 -1.42 0.21; Ru(s) -2.25 -3.78 -0.05; Ru(s) 2.90 3.52 0.05"}}, "run_times": ["a search for a fragment's poses with the learned potential PET-MAD (87 atoms): 992 s on 16 vCPUs (Intel Xeon).", "a search for a step's saddles with the learned potential PET-MAD (87 atoms): 863 s on 16 vCPUs (AMD EPYC).", "rev-vdW-DF2 search for a saddle and its ends in our DFT code, with the learned potential PET-MAD choosing the steps, 2 runs (87 atoms): 265 to 2,936 s each on 16 vCPUs (AMD EPYC, Intel Xeon).", "rev-vdW-DF2 relaxation of a slab in our DFT code (64 atoms): 22 s on 16 vCPUs (AMD EPYC).", "rev-vdW-DF2 single point on a slab in our DFT code, with a search for lower electronic states, 3 runs (64 to 87 atoms): 15 to 615 s each on 16 vCPUs (AMD EPYC, Intel Xeon).", "r²SCAN+rVV10 single point on a slab in our DFT code, with a search for lower electronic states, 2 runs (64 to 87 atoms): 99 to 202 s each on 16 vCPUs (AMD EPYC, Intel Xeon).", "optB88-vdW single point on a slab in our DFT code, with a search for lower electronic states, 2 runs (64 to 87 atoms): 29 to 76 s each on 16 vCPUs (AMD EPYC, Intel Xeon).", "RPBE single point on a slab in our DFT code, with a search for lower electronic states, 2 runs (64 to 87 atoms): 24 to 32 s each on 16 vCPUs (AMD EPYC).", "searches for saddles and their ends with a learned potential, and not DFT (87 atoms): 45 s on one shared H100.", "rev-vdW-DF2 force constants of an adsorbate by finite differences in our DFT code, 4 runs (87 atoms): 435 to 554 s each on 16 vCPUs (AMD EPYC, Intel Xeon)."]}